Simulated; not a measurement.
{"formula": "Sr2ScO3Cl", "space_group": "P4/nmm", "property": "infrared spectrum", "method": {"name": "r²SCAN, from the harmonic vibrations at Γ and the Born charges", "program": "dft", "known_error": "In our tests of r²SCAN on 200 measured infrared and Raman lines of 41 crystals, half of the frequencies were within 1.6% and nine in ten within 7%, soft ones worst, but no intensity was compared with a measurement."}, "notes": ["By symmetry, the optical modes are 6A1g + B1g + 7Eg, seen in Raman spectra alone; 5A2u + 6Eu, seen in infrared spectra alone; and B2u, seen in neither.", "Only a few kinds of bond are examined in naming a mode's motion, so it may also stretch others.", "The lines are at their harmonic, transverse frequencies. Stability away from Γ wasn't calculated. Intensities are areas, averaged over directions and for a mole of the formula as it's written. A relative one has the largest as 100, and is null where symmetry forbids the line. Brackets give the direction of the field that is absorbed. Only the main shares of the kinetic energy are given.", "The remaining notes are on the crystal's structure and ground state.", "The gap in r²SCAN is typically 20 to 30% too narrow, by our tests."], "caution": "Some of these results are doubtful; see the notes after them.", "structure": {"origin_choice": 2, "cell": {"a": 4.08, "c": 14.119}, "sites": [["Sr", "2c", 0.25, 0.25, 0.0958], ["Sr", "2c", 0.25, 0.25, 0.3474], ["Sc", "2c", 0.25, 0.25, 0.7863], ["O", "2c", 0.25, 0.25, 0.926], ["O", "4f", 0.75, 0.25, 0.2366], ["Cl", "2c", 0.25, 0.25, 0.5753]], "relaxed_in": "r²SCAN", "starting_structure": "a calculated one from the Open Quantum Materials Database"}, "values": {"infrared_active_lines": 11, "strongest_line_cm-1": 314, "its_intensity_km_per_mol": 1377, "total_intensity_km_per_mol": 4871, "highest_polar_longitudinal_frequency_cm-1": 716, "lines": [{"frequency_cm-1": 55, "symmetry": "Eg", "relative_intensity": null, "raman_active": true, "kinetic_energy": "Sr 76%"}, {"frequency_cm-1": 60, "symmetry": "Eu (⊥ c)", "relative_intensity": 24, "raman_active": false, "kinetic_energy": "Sr 75%, O 18%"}, {"frequency_cm-1": 72, "symmetry": "Eg", "relative_intensity": null, "raman_active": true, "kinetic_energy": "Sr 71%, O 20%"}, {"frequency_cm-1": 109, "symmetry": "A1g", "relative_intensity": null, "raman_active": true, "kinetic_energy": "Sr 62%"}, {"frequency_cm-1": 120, "symmetry": "Eu (⊥ c)", "relative_intensity": 11, "raman_active": false, "kinetic_energy": "O 51%, Cl 28%"}, {"frequency_cm-1": 123, "symmetry": "A2u (∥ c)", "relative_intensity": 10, "raman_active": false, "kinetic_energy": "Cl 53%, Sr 43%"}, {"frequency_cm-1": 151, "symmetry": "Eu (⊥ c)", "relative_intensity": 17, "raman_active": false, "kinetic_energy": "Cl 55%, Sr 37%"}, {"frequency_cm-1": 158, "symmetry": "Eg", "relative_intensity": null, "raman_active": true, "kinetic_energy": "O 44%, Sc 20%, Cl 19%"}, {"frequency_cm-1": 173, "symmetry": "Eg", "relative_intensity": null, "raman_active": true, "kinetic_energy": "Cl 71%, Sr 24%"}, {"frequency_cm-1": 178, "symmetry": "A2u (∥ c)", "relative_intensity": 13, "raman_active": false, "kinetic_energy": "Sr 71%"}, {"frequency_cm-1": 181, "symmetry": "A1g", "relative_intensity": null, "raman_active": true, "kinetic_energy": "Sr 81%, Sc 15%"}, {"frequency_cm-1": 203, "symmetry": "A1g", "relative_intensity": null, "raman_active": true, "kinetic_energy": "Cl 83%"}, {"frequency_cm-1": 212, "symmetry": "Eu (⊥ c)", "relative_intensity": 8, "raman_active": false, "kinetic_energy": "O 61%, Sc 23%, Sr 15%"}, {"frequency_cm-1": 222, "symmetry": "A1g", "relative_intensity": null, "raman_active": true, "kinetic_energy": "Sr 48%, Sc 35%"}, {"frequency_cm-1": 227, "symmetry": "A2u (∥ c)", "relative_intensity": 1, "raman_active": false, "kinetic_energy": "Sc 37%, Sr 23%, O 22%"}, {"frequency_cm-1": 232, "symmetry": "Eg", "relative_intensity": null, "raman_active": true, "kinetic_energy": "O 79%"}, {"frequency_cm-1": 243, "symmetry": "B1g", "relative_intensity": null, "raman_active": true, "kinetic_energy": "O 100%"}, {"frequency_cm-1": 244, "symmetry": "B2u", "relative_intensity": null, "raman_active": false, "kinetic_energy": "O 100%"}, {"frequency_cm-1": 314, "symmetry": "Eu (⊥ c)", "relative_intensity": 100, "raman_active": false, "kinetic_energy": "O 54%, Sc 45%"}, {"frequency_cm-1": 315, "symmetry": "Eg", "relative_intensity": null, "raman_active": true, "kinetic_energy": "O 53%, Sc 45%"}, {"frequency_cm-1": 418, "symmetry": "A2u (∥ c)", "relative_intensity": 27, "raman_active": false, "kinetic_energy": "O 64%, Sc 32%"}, {"frequency_cm-1": 453, "symmetry": "A1g", "relative_intensity": null, "raman_active": true, "kinetic_energy": "O 86%"}, {"frequency_cm-1": 536, "symmetry": "Eg", "relative_intensity": null, "raman_active": true, "kinetic_energy": "O 91%", "motion": "stretches Sc–O"}, {"frequency_cm-1": 536, "symmetry": "Eu (⊥ c)", "relative_intensity": 95, "raman_active": false, "kinetic_energy": "O 91%", "motion": "stretches Sc–O"}, {"frequency_cm-1": 645, "symmetry": "A2u (∥ c)", "relative_intensity": 46, "raman_active": false, "kinetic_energy": "O 87%", "motion": "stretches Sc–O"}, {"frequency_cm-1": 660, "symmetry": "A1g", "relative_intensity": null, "raman_active": true, "kinetic_energy": "O 79%, Sc 21%", "motion": "stretches Sc–O"}]}, "ground_state": {"method": "r²SCAN", "program": "dft", "energy_above_hull_meV_per_atom": 0, "magnetic_order": "none"}, "notes_on_the_results": {"notes": ["The second strongest line, at 536 cm⁻¹, is 95% as strong as the strongest, so a small error could make them change places.", "The Born charges, as means over directions and each element's atoms, are 2.43 for Sr, 3.64 for Sc, −2.40 for O and −1.30 for Cl. A line's dipole needn't follow from the mean Born charges, since their principal values run from −3.59 to −1.75 for O."]}, "run_times": {"this_property": ["r²SCAN DFPT Γ-point phonons, permittivity and Born charges with their ground state (14 atoms, 36 k-points, further k-points of its own for the field's response): 21 s on 16 vCPUs (Intel Xeon)."]}}